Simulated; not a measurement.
{"formula": "Ni(CH3ON)2(HCO2)2", "space_group": "P2_1/c", "property": "a calculation that gave no result", "of": {"calculation": "the peeling of one layer"}, "method": {"name": "the peeling of one layer, for the crystal as relaxed in r²SCAN+U+rVV10 (U = 2.4 eV on Ni)", "program": "The DFT code for the ground state"}, "notes": ["The remaining notes are on the crystal's structure and ground state.", "In our tests on oxides of divalent Mn or Ni, the gap in r²SCAN with a U was mostly too narrow, by up to 1.8 eV.", "r²SCAN+U+rVV10 can choose the wrong magnetic order, or give one to a crystal that really has none."], "caution": "Some of these results are doubtful; see the notes after them.", "structure": {"cell": {"a": 7.279, "b": 7.936, "c": 8.267, "beta": 117.42}, "sites": [["N", "4e", 0.3561, 0.0882, 0.7525], ["H", "4e", 0.1018, 0.725, 0.8293], ["H", "4e", 0.2428, 0.1355, 0.6322], ["H", "4e", 0.3222, 0.0521, 0.8542], ["H", "4e", 0.418, 0.6235, 0.8269], ["Ni", "2a", 0, 0, 0], ["C", "4e", 0.0042, 0.2, 0.289], ["C", "4e", 0.4494, 0.584, 0.7148], ["O", "4e", 0.0471, 0.2449, 0.9456], ["O", "4e", 0.0776, 0.0666, 0.2614], ["O", "4e", 0.3054, 0.5373, 0.5659]], "relaxed_in": "r²SCAN+U+rVV10 (U = 2.4 eV on Ni)", "starting_structure": "a measured one from the Crystallography Open Database"}, "ground_state": {"method": "r²SCAN+U+rVV10", "program": "dft", "energy_above_hull_meV_per_atom": 123, "magnetic_order": "antiferromagnetic"}, "notes_on_the_results": {"notes": ["Those differ slightly, which adds to the error of any difference between the runs, and can by itself fail a check.", "One of the crystal's layers was to be taken out into vacuum, but the free layer's band gap or moments differ so much from the crystal's that its magnetic electrons may have settled in another state, so the two energies aren't compared."]}, "run_times": {"this_calculation": ["r²SCAN+U+rVV10 single point, 2 runs (42 atoms, spin-polarised): 19 s (9 k-points, cell with vacuum) and 26 s (45 k-points) on 16 vCPUs.", "r²SCAN+U+rVV10 single point (42 atoms, 9 k-points, spin-polarised, cell with vacuum): 3.7 min on 16 vCPUs (AMD EPYC).", "Together these used 72 vCPU-minutes."]}}